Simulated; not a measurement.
{"formula": "Ge19P4Br4", "space_group": "P-43n", "property": "elastic stiffness", "method": {"name": "r²SCAN, from the stresses under strains of about 1% with the atoms relaxed, at 0 K", "program": "dft", "known_error": "In our tests of r²SCAN on semiconductors and insulators without moments, the bulk modulus was typically 6% from the measured one (167 crystals), and the shear modulus 4%, mostly too high (57)."}, "notes": ["The constants are the independent ones, in Voigt's notation.", "The first three moduli are a polycrystal's, as Hill's means of Reuss's and Voigt's bounds, and they give the sound speeds and the Debye temperature. The hydrostatic bulk modulus is a single crystal's, in the limit of zero pressure. The minimum conductivity is Cahill's estimate of what vibrations alone would carry in the same solid fully disordered, at high temperature, and isn't the crystal's.", "An elastically stable crystal can still have unstable vibrations.", "The remaining notes are on the crystal's structure and ground state.", "The gap in r²SCAN is typically 20 to 30% too narrow, by our tests."], "values": {"bulk_modulus_GPa": 75.9, "shear_modulus_GPa": 58.3, "young_modulus_GPa": 139, "poisson_ratio": 0.19, "elastically_stable": true, "elastic_constants_GPa": {"C11": 148, "C12": 39.9, "C44": 61.3}, "density_g_per_cm3": 5.3, "hydrostatic_bulk_modulus_GPa": 75.9, "bulk_modulus_bounds_GPa": [75.9, 75.9], "shear_modulus_bounds_GPa": [58.2, 58.4], "universal_anisotropy_index": 0.02, "bulk_over_shear_modulus": 1.3, "young_moduli_along_x_y_z_GPa": [131, 131, 131], "linear_compressibilities_along_x_y_z_per_TPa": [4.39, 4.39, 4.39], "longitudinal_sound_speed_km_per_s": 5.38, "transverse_sound_speed_km_per_s": 3.32, "mean_sound_speed_km_per_s": 3.66, "debye_temperature_K": 394, "minimum_lattice_thermal_conductivity_W_per_m_K": 0.87}, "structure": {"cell": {"a": 10.456}, "sites": [["Ge", "6c", 0.25, 0.5, 0], ["Ge", "8e", 0.1851, 0.1851, 0.1851], ["Ge", "24i", 0.0015, 0.1185, 0.6929], ["P", "8e", 0.3158, 0.3158, 0.3158], ["Br", "2a", 0, 0, 0], ["Br", "6d", 0.25, 0, 0.5]], "relaxed_in": "r²SCAN", "starting_structure": "a calculated one from the Materials Project"}, "ground_state": {"method": "r²SCAN", "program": "dft", "energy_above_hull_meV_per_atom": 0, "magnetic_order": "none"}, "run_times": {"this_property": ["r²SCAN relaxation in a fixed cell for the elastic constants, 3 runs (54 atoms, 3×3×3 k-mesh): from 35 s (3 steps) to 3.5 min (5 steps) on 16 vCPUs, summing to 4.9 min."]}}